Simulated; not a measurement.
{"formula": "CuFeV2O7", "space_group": "C2", "property": "Bader charges", "method": {"name": "r²SCAN+U (U = 2.5 eV on Fe and 1 eV on V), with Bader's analysis of the density", "program": "our DFT code", "known_error": "In our tests on over 100 crystals, our DFT code's and VASP's mean charges of an element differed by 0.01 e in the median, and by about 0.3 e at most, in perchlorates, where our DFT code's match a calculation with all the electrons."}, "notes": ["Sites are numbered by element in the order of the structure's list, and are given only where an element's atoms differ by 0.05 e or more.", "A Bader charge is not an oxidation state: in a salt it's usually smaller, and in an alloy it also counts how the atoms share the space.", "Our own script averages the atoms' charges, and gives any maximum of the density on a bond between two like atoms of a non-metal or metalloid to those atoms.", "The remaining notes are on the crystal's structure and ground state.", "r²SCAN binds monovalent Cu in oxides too weakly against divalent Cu and the metal, by about 0.1 eV for each Cu atom in our test against measurement. So it makes Cu₂O unstable against CuO and Cu, though the real one is stable.", "In our tests on oxides, the gap in r²SCAN with a U missed measured ones by 0.5 eV on average, and was about as often too wide as too narrow.", "r²SCAN+U can choose the wrong magnetic order, or give one to a crystal that really has none."], "structure": {"cell": {"a": 6.806, "b": 8.171, "c": 4.951, "beta": 105.97}, "sites": [["Cu", "2a", 0, 0, 0], ["Fe", "2a", 0, 0.3726, 0], ["V", "4c", 0.2161, 0.7196, 0.4058], ["O", "2b", 0, 0.7921, 0.5], ["O", "4c", 0.0966, 0.1917, 0.2797], ["O", "4c", 0.158, 0.5353, 0.2584], ["O", "4c", 0.2493, 0.8609, 0.1612]], "relaxed_in": "r²SCAN+U (U = 2.5 eV on Fe and 1 eV on V)", "starting_structure": "a calculated one from the Open Quantum Materials Database"}, "values": {"mean_charges_e": {"Cu": 0.98, "Fe": 1.99, "V": 2.29, "O": -1.08}, "charges_of_unlike_sites_e": {"O1": -1.05, "O2": -1.12, "O3": -1.04, "O4": -1.09}, "mean_basin_volumes_Å3": {"Cu": 11.8, "Fe": 7.6, "V": 7.3, "O": 14.0}}, "ground_state": {"method": "r²SCAN+U", "program": "our DFT code", "energy_above_hull_meV_per_atom": 12, "magnetic_order": "antiferromagnetic"}, "run_times": {"this_property": ["Our DFT code, r²SCAN+U single point with Bader charges (22 atoms, 144 k-points, spin-polarised): 40 s on 16 vCPUs (AMD EPYC)."]}}